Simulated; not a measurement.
{"formula": "KLiOsBr6", "space_group": "P-31c", "property": "magnetic ordering temperature, exchange couplings and magnons", "method": {"name": "r²SCAN+rVV10 fit to collinear orders' energies, with a classical Monte Carlo", "program": "The DFT code and UppASD 6.0.2", "known_error": "On insulators in our tests, it came within a quarter of the measured ordering temperature for 8 of 17, and was mostly too high."}, "notes": ["These values belong to the calculated collinear order, which may well not be the real one, and another order would have others.", "The couplings are from the energies of collinear orders, with the relaxed crystal held. 9 runs were made, in cells of up to 36 atoms. The k-meshes have 24 to 48 points.", "The Curie–Weiss temperature is much rougher than an ordering temperature, and can have the wrong sign where couplings compete.", "A coupling's neighbours are the number of such pairs that an atom of its first site has, on average.", "With the same couplings, quantum spins S would have mean-field and Curie–Weiss temperatures (S + 1)/S times as large as these classical ones.", "The values leave out spin–orbit coupling.", "The remaining notes are on the crystal's structure and ground state.", "The ground state's two gaps alone don't show whether spin–orbit coupling has inverted the bands.", "Without a U, the gap in r²SCAN+rVV10 of a compound with moments on an open d shell can be several times too narrow.", "With spin–orbit coupling a gap in r²SCAN+rVV10 is usually too narrow, unless the bands are inverted, so it needn't be nearer the real one than the gap without.", "The magnetic orders were compared without spin–orbit coupling, which is strong on Os, and can change which is lowest.", "r²SCAN+rVV10 can choose the wrong magnetic order, or give one to a crystal that really has none."], "caution": "Some of these results are doubtful; see the notes after them.", "values": {"curie_temperature_K": 11, "mean_field_temperature_K": 14, "curie_weiss_temperature_K": 14, "model_keeps_the_order": true, "magnon_bandwidth_meV": 5.2, "spin_wave_stiffness_meV_Å2": 29, "exchange_stiffness_pJ_per_m": 0.08, "mean_spins_with_what_they_induce_μB": {"Os": 2.0}, "chief_couplings": [{"pair": "Os–Os", "distance_Å": 6.73, "neighbours": 6, "J_meV": 0.49}, {"pair": "Os–Os", "distance_Å": 7.96, "neighbours": 6, "J_meV": 0.12}]}, "structure": {"cell": {"a": 6.733, "c": 13.891}, "sites": [["K", "2b", 0, 0, 0], ["Li", "2c", "1/3", "2/3", 0.25], ["Os", "2d", "2/3", "1/3", 0.25], ["Br", "12i", 0.0204, 0.3801, 0.6453]], "relaxed_in": "r²SCAN+rVV10", "starting_structure": "a calculated one from the Alexandria database"}, "ground_state": {"method": "r²SCAN+rVV10", "program": "dft", "energy_above_hull_meV_per_atom": 55, "magnetic_order": "ferromagnetic", "kind_of_order_is_decided_in_this_method": false}, "notes_on_the_results": {"notes": ["They are fitted to E = −Σ J e·e over pairs of unit vectors, so a positive J favours parallel spins. There are 2 couplings, out to 8.0 Å, which take in those of longer bonds. The fit misses the energies by 0.07 meV per spin, where those energies span 2.6 meV per spin. So large a misfit could hide weak couplings that matter, so the results are rough.", "All of one atom's couplings add up to: Os +3.70 meV.", "In the model this order is stable against every small turn, so no spiral, canting or other order lies lower.", "The magnons are from linear spin-wave theory without anisotropy. Their stiffness is the geometric mean of three principal values that run from 18 to 36 meV Å².", "The remaining notes are on the crystal's structure and ground state.", "The magnetic order is undecided, since the lowest states are too close to rank with confidence.", "By the formula's charges, its Os has four 5d electrons, and in an octahedron spin–orbit coupling usually leaves such an ion with no moment (J = 0). So the real crystal may well have no moments on Os, and no order of them. In our tests K₂OsBr₆ and Ba₂YIrO₆ kept their moments even with the coupling, though both are really non-magnetic (Warzanowski et al., doi:10.1103/PhysRevB.108.125120, 2023; and Hammerath et al., arXiv:1707.06027, 2017)."]}, "run_times": {"this_property": ["r²SCAN+rVV10 single point, 9 runs (spin-polarised): from 9 s (18 atoms, 48 k-points) to 51 s (36 atoms, 24 k-points) on 16 vCPUs, summing to 4.0 min.", "UppASD, classical Heisenberg Monte Carlo temperature scan with the model's ground state and spin waves (2 spins and 12 couplings per cell, supercells of some thousands of spins): 27 s on 16 vCPUs (AMD EPYC).", "Together these used 72 vCPU-minutes."]}}